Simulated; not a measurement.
{"formula": "Ca4SiN4", "space_group": "P2_1/c", "property": "point defect", "of": {"defect": "Al on Si's site"}, "method": {"name": "r²SCAN supercell at one k-point, searched from several starting structures in PBEsol, corrected for its size, and set against HSE06's band edges", "program": "VASP 6.6.1, with our DFT code for the band edges and the permittivity, and pydefect 0.10.1 for the correction", "known_error": "Twenty-four acceptors' levels were 0.26 eV from measured ones on average, and mostly too deep, and localised holes were up to 0.8 eV too deep; formation energies were 0.5 eV off for Schottky and Frenkel pairs, nearly all in halides, and a like calculation of neutral oxygen vacancies was 0.8 eV off."}, "notes": ["Charges from +3 to −1 were calculated, in a supercell of 72 atoms whose images lie 10.9 Å apart. There, at one mean-value k-point, away from Γ, VASP relaxed 16 defect structures with PBEsol, and then, with r²SCAN, the best at each charge that the defect held. A relaxation stops, often at its first step in the second functional, once it is predicted to gain under 4 meV more in the first or 8 meV in the second, and that gain is counted. One that runs out of steps may have up to 50 meV left. The size correction (after Kumagai and Oba) uses a static permittivity of 13.2 to 17.7 by axis.", "The remaining notes are on the crystal's structure and ground state.", "The gap in r²SCAN is typically 20 to 30% too narrow, by our tests."], "caution": "Some of these results are doubtful; see the notes after them.", "values": {"host_band_gap_eV": 2.46, "stable_charges": [2, 0, -1], "further_charges_may_be_stable": true, "transition_levels": [{"charges": "+2/0", "above_valence_band_eV": null, "below_conduction_band_eV": null}, {"charges": "0/-1", "above_valence_band_eV": 0.73, "below_conduction_band_eV": 1.74, "kind": "hole localised at the defect"}], "formation_energy_with_fermi_level_at_valence_band_top_eV": {"+2": 0.7, "+1": 1.02, "0": 1.19, "-1": 1.92}, "formation_energy_with_fermi_level_in_mid_gap_eV": 0.69, "growth_for_these_energies": {"favours_the_defect": "most", "chemical_potentials_from_elements_at_0_K_eV": {"Al": -2.53, "Si": -3.39}, "in_equilibrium_with": ["N₂ gas at 1000 K and 1 bar", "solid Ca₇SiN₆ from the Materials Project", "solid Ca₃Al₂N₄ from the Materials Project"]}, "unpaired_electrons": {"+2": 1, "0": 1, "-1": 0}, "capture_of_a_carrier": {"charge_before": 0, "captures": "electron", "zero_phonon_line_eV": 1.74, "relaxation_energy_eV": 0.62, "mean_phonon_energy_meV": 59, "huang_rhys_factor": 10.5, "classical_barrier_to_nonradiative_capture_eV": 0.5, "emission_peak_if_radiative_eV": 1.12, "emission_width_at_300_K_eV": 0.5}}, "structure": {"cell": {"a": 9.138, "b": 5.958, "c": 10.952, "beta": 116.29}, "sites": [["Ca", "4e", 0.0459, 0.0805, 0.3787], ["Ca", "4e", 0.149, 0.0776, 0.154], ["Ca", "4e", 0.3548, 0.6514, 0.2317], ["Ca", "4e", 0.4194, 0.244, 0.4563], ["Si", "4e", 0.233, 0.6464, 0.4516], ["N", "4e", 0.0941, 0.7458, 0.5114], ["N", "4e", 0.1626, 0.0684, 0.8256], ["N", "4e", 0.3001, 0.621, 0.8885], ["N", "4e", 0.3984, 0.5306, 0.6047]], "relaxed_in": "r²SCAN", "starting_structure": "a measured one from the Crystallography Open Database"}, "ground_state": {"method": "r²SCAN", "program": "our DFT code", "energy_above_hull_meV_per_atom": 0, "magnetic_order": "none"}, "notes_on_the_results": {"notes": ["Aligned by the mean electrostatic potential, HSE06's valence-band top lies 0.52 eV below r²SCAN's, and its conduction-band bottom 0.11 eV above r²SCAN's, whose gap is 1.84 eV with the supercell's settings. Unless it is said below, a deep level stays put while those edges move, so its depth changes by that edge's shift.", "The level (+2/0) isn't settled, since if the localised hole comes out too deep, it comes out too near the valence band. The crossing (+2/−1) doesn't depend on that, and lies 0.41 eV above the valence-band top. At the level (0/−1) the hole is localised on a pair of N that were 2.96 Å apart. Its energy is taken from the orbital that it empties, in the distorted cell with that orbital filled, since r²SCAN would spread it out, and moves with the valence-band top from r²SCAN to HSE06.", "At a charge of −1, it has 4 N at 1.89 to 1.97 Å, where Si had 4 N at 1.77 to 1.82 Å. At a charge of +2, with one unpaired electron and 79% of the atoms' spin on two N, it has 4 N at 1.81 to 1.94 Å, where Si had 4 N at 1.77 to 1.82 Å, and lies 0.4 Å off the site, and one N atom has moved 1.3 Å off its site, and two N have formed a bond of 1.45 Å. At a charge of 0 the defect has the localised hole. It is shared by two N, which close from 2.96 to 2.77 Å and hold 37% of its orbital each.", "At a charge of 0 the defect can capture an electron from the conduction-band bottom, which frees 1.74 eV. The atoms then move, by 1.4 amu^½ Å in mass-weighted distance, and give 0.62 eV to phonons, so the emission peaks at 1.12 eV. Of that relaxation, 0.23 eV is the correction for the cell's size, mostly for the ions' polarisation beyond it. The motion and its forces are only those within the cell. By the forces that set off that motion, the phonons' mean energy is 59 meV, and so the Huang–Rhys factor is 10. That makes the band 0.45 eV wide at half its height in the cold, and 0.50 eV at 300 K. The two states' parabolas cross 0.50 eV up, which is the classical barrier to capture without light. Any error in HSE06's gap passes into these energies. Stiff modes rule the phonons' mean energy, so the Huang–Rhys factor is a lower bound. In our tests in GaN, this method's emission peaks were 0.15 to 0.9 eV too low.", "By this method a hole also traps itself in the perfect crystal, by 0.31 eV, so no more than the rest of its depth binds it to the defect.", "These numbers aren't settled, and are only for information. Counted from the valence-band top, the runs put the level (+2/0) at 0.25 eV.", "N₂ is taken as no richer than at 1000 K and 1 bar, and all else is at 0 K. With the Fermi level less than 0.54 eV below the conduction-band bottom its energy is below zero, so it would form until it had pushed the Fermi level back.", "Only the nearest neighbours are listed, so longer bonds may be left out. HSE06 often makes so wide a gap too narrow, by a few tenths of an eV or, in the widest, by over 2 eV, so levels may lie further from one edge or both than is given, and one just inside the true gap may be missed. The edges' error also passes into the formation energies of charged states, and of those with a shallow or localised carrier.", "The remaining notes are on the crystal's structure and ground state.", "Learned potentials relaxed some other structures of this formula and put them higher, and DFT didn't calculate them, so one may still be lower."]}, "run_times": {"this_property": ["Our DFT code, r²SCAN single point (36 atoms, 24 k-points): 13 s on 4 vCPUs (Intel Xeon 6975P-C).", "Our DFT code, HSE06 single point (36 atoms, 24 k-points): 2.1 min on 32 vCPUs (AMD EPYC).", "Our DFT code, r²SCAN single point with band energies (36 atoms, 50 k-points, bands at 4 k-points): 9 s on 16 vCPUs (AMD EPYC).", "Our DFT code, r²SCAN DFPT Γ-point phonons, permittivity and Born charges with their ground state (36 atoms, 36 k-points, further k-points of its own for the field's response): 1.9 min on 16 vCPUs (AMD EPYC).", "pydefect, finite-size charge corrections, 24 runs: 2 to 4 s each on 4 vCPUs (Intel Xeon), summing to 54 s.", "Its runs, timed or not, include those on the perfect crystal, and any on an element, but not those behind its hull of competing phases."]}}